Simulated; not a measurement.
{"formula": "La2MgBi4", "space_group": "P-4m2", "property": "Bader charges", "method": {"name": "r²SCAN+rVV10, with Bader's analysis of the density", "program": "our DFT code", "known_error": "In our tests on over 100 crystals, our DFT code's and VASP's mean charges of an element differed by 0.01 e in the median, and by about 0.3 e at most, in perchlorates, where our DFT code's match a calculation with all the electrons."}, "notes": ["Sites are numbered by element in the order of the structure's list, and are given only where an element's atoms differ by 0.05 e or more.", "A Bader charge is not an oxidation state: in a salt it's usually smaller, and in an alloy it also counts how the atoms share the space.", "Our own script averages the atoms' charges, and gives any maximum of the density on a bond between two like atoms of a non-metal or metalloid to those atoms.", "Electrons between the atoms, as in an electride, count as an atom's unless the density has a maximum there.", "The values leave out spin–orbit coupling."], "values": {"mean_charges_e": {"La": 1.49, "Mg": 1.45, "Bi": -1.11}, "charges_of_unlike_sites_e": {"Bi1": -0.52, "Bi2": -0.51, "Bi3": -1.7}, "mean_basin_volumes_Å3": {"La": 25.1, "Mg": 8.8, "Bi": 42.3}}, "structure": {"cell": {"a": 4.481, "c": 11.359}, "sites": [["La", "2g", 0, 0.5, 0.2622], ["Mg", "1a", 0, 0, 0], ["Bi", "1c", 0.5, 0.5, 0.5], ["Bi", "1d", 0, 0, 0.5], ["Bi", "2g", 0, 0.5, 0.8354]], "relaxed_in": "r²SCAN+rVV10", "starting_structure": "a calculated one, made by putting other elements into a structure from the Materials Project or the Crystallography Open Database and relaxing it with the learned potential PET-OMat"}, "ground_state": {"method": "r²SCAN+rVV10", "program": "our DFT code", "energy_above_hull_meV_per_atom": 34, "magnetic_order": "none"}, "run_times": {"this_property": ["Our DFT code, r²SCAN+rVV10 single point with Bader charges (7 atoms, 384 k-points): 36 s on 4 vCPUs (AMD EPYC)."]}}